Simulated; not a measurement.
{"formula": "Cs2KP", "space_group": "P6_3/mmc", "property": "effective masses", "method": {"name": "r²SCAN+rVV10 without spin–orbit coupling or phonons, as the bare bands' conductivity masses, averaged over each edge's carriers at 300 K", "program": "The DFT code and BoltzTraP2 26.3.1"}, "notes": ["A carrier's mass is the harmonic mean over directions.", "The distance to the next band is the least at one k-point, among the states within 0.1 eV of the edge."], "caution": "Some of these results are doubtful; see the notes after them.", "values": {"electron_mass_mₑ": 0.24, "electron_masses_by_direction_mₑ": {"in the ab plane": 0.24, "along c": 0.26}, "electron_density_of_states_mass_mₑ": 0.23, "effective_density_of_conduction_states_at_300_K_per_cm3": 2.8e+18, "conduction_bottom_at": "Γ", "distance_to_the_next_conduction_band_eV": 1.38, "hole_mass_mₑ": 2.3, "hole_masses_by_direction_mₑ": {"in the ab plane": 2.5, "along c": 1.9}, "hole_density_of_states_mass_mₑ": 4.4, "effective_density_of_valence_states_at_300_K_per_cm3": 2.3e+20, "valence_top_at": "M", "distance_to_the_next_valence_band_eV": 0.0}, "structure": {"cell": {"a": 5.756, "c": 11.297}, "sites": [["Cs", "4f", "1/3", "2/3", 0.5846], ["K", "2b", 0, 0, 0.25], ["P", "2c", "1/3", "2/3", 0.25]], "relaxed_in": "r²SCAN+rVV10", "starting_structure": "a calculated one from the Alexandria database"}, "ground_state": {"method": "r²SCAN+rVV10", "program": "dft", "energy_above_hull_meV_per_atom": 0, "magnetic_order": "none"}, "notes_on_the_results": {"notes": ["The gap of these bands, 0.46 eV, is well under HSE06's with spin–orbit coupling, 0.81, so a light band's mass is probably too light.", "The remaining notes are on the crystal's structure and ground state.", "In r²SCAN+rVV10, a gap as narrow as this crystal's is often half the real one, or less."], "on_the_method": {"known_error": "These bands' gap is far from HSE06's, which our tests don't cover, and a light band's mass can then be off by a factor of two or more."}}, "run_times": {"this_property": ["r²SCAN+rVV10 single point with band energies, 2 runs (8 atoms, 108 k-points): 6 s (bands at 13 k-points) and 8 s (bands at 24 k-points) on 4 vCPUs (AMD EPYC).", "r²SCAN+rVV10 single point with band energies, 4 runs (8 atoms, 108 k-points): from 6 s (bands at 133 k-points) to 19 s (bands at 320 k-points) on 16 vCPUs (AMD EPYC), summing to 41 s.", "BoltzTraP2, band interpolation and Boltzmann transport (8 atoms, 6 bands, 226 irreducible k-points): 13 s on 4 vCPUs (Intel Xeon).", "Together these used 13 vCPU-minutes."]}}